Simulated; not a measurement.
{"material": "amorphous Ga₃₀As₅S₆₅", "nominal_atomic_percent": {"As": 5.0, "Ga": 30.0, "S": 65.0}, "how_its_cells_were_made": "A learned potential (a NEP) cooled 6 melts of about 100 atoms (starting temperature 1200 K) at 0.7 K/ps, under 0.3 GPa, and another, PET-MAD, annealed them. VASP, in r²SCAN+rVV10 without spin, then relaxed each glass's atoms and volume at 0 K. The melts were cooled under a load, which was chosen to bring six trial glasses near their measured densities. So fast a quench leaves more disorder than a real glass has, and the composition may really crystallise or unmix.", "cells": 6, "density": {"method": "The volume that VASP's r²SCAN+rVV10 gave after the learned potential's quench.", "known_error": "It was about 4% under the measured density in 32 chalcogenide glasses and films.", "g_per_cm3": 3.19}, "thermal_conductivity": {"method": "Calculated by the harmonic theory of Allen and Feldman, in r²SCAN+rVV10 without spin, by our plane-wave PAW DFT code. That relaxed each cell's atoms again at its volume, to 0.003 eV/Å, and found its force constants by perturbation theory, at 420 eV and Γ. They were interpolated to 4×4×4 wavevectors, with the long-ranged forces of the Born charges. Those forces are left out in cells 1, 2, 3, 4 and 6, where the filled and empty levels at that k-point, which may be a defect's, lie within 0.5 eV, and the levels there are smeared by 0.05 eV. A mode's diffusivity sums its couplings to the others by the heat flux, and we gave that sum's delta function a Gaussian's standard deviation of 0.6 to 0.68 meV, which is four spacings of the lower half of the modes. The modes have Bose–Einstein statistics, and the structure is frozen at every temperature. Anharmonicity, the long free paths of sound waves, any electrons' heat and a film's interfaces are left out.", "known_error": "It usually reads low, and it failed its check on changes. For about 35 chalcogenide glasses and films at room temperature, it gave a median of about 0.75 of the measured value, and 0.6 to 1.15 for eight in ten. Most bulk selenides read about 0.7, as did Ge₂Sb₂Te₅, the best-measured film, while one laboratory's films and two Te-rich glasses mostly read high. It followed the changes among bulk Ge–Ga–Se glasses, but among like tellurides it did worse than assuming none. Other temperatures are unchecked, and many such glasses soften or crystallise below 600 K.", "numerical_tests": "In tests on about ten chalcogenide cells, another k-point moved the value at 300 K by up to 4%, and the recommended 500 eV by about 1% at most. Leaving out the Born charges' forces lowered it by 2 to 6%. VASP's force constants, with our own sum, gave 7% more in one cell. Twice the atoms moved GeSe₂'s by −1 ± 3%.", "at_300_k_w_per_m_k": 0.25, "its_standard_error_over_the_cells": 0.005, "by_cell_at_300_k_w_per_m_k": {"1": 0.248, "2": 0.273, "3": 0.249, "4": 0.241, "5": 0.253, "6": 0.235}, "thermal_diffusivity_at_300_k_mm2_per_s": 0.16, "by_temperature_w_per_m_k": {"100 K": 0.201, "150 K": 0.226, "200 K": 0.239, "250 K": 0.246, "300 K": 0.25, "400 K": 0.254, "500 K": 0.257, "600 K": 0.258}}, "minimum_thermal_conductivity": {"method": "Cahill and Pohl's formula, for comparison, with the speeds of sound from Voigt's averages of VASP's r²SCAN+rVV10 elastic constants. For those a learned potential proposed how the ions follow a strain.", "known_error": "It reads high. For about 35 chalcogenides, the value at 300 K was a median 1.3 times the measured one, and 1.1 to 2.1 for eight in ten. Such cells' Young's moduli average about 14% under the measured ones, so the speeds are probably a little low.", "longitudinal_and_transverse_speeds_km_per_s": [3.54, 1.98], "at_300_k_w_per_m_k": 0.49, "at_high_temperature_w_per_m_k": 0.5}, "thermodynamics": {"method": "Our harmonic sums over the same r²SCAN+rVV10 modes of our DFT code, at constant volume.", "known_error": "They weren't checked against measurements. They leave out anharmonicity, expansion, the glass transition and the configurational entropy.", "heat_capacity_j_per_g_k": {"100 K": 0.283, "150 K": 0.376, "200 K": 0.432, "250 K": 0.467, "300 K": 0.488, "400 K": 0.513, "500 K": 0.525, "600 K": 0.532}, "vibrational_entropy_at_300_k_j_per_k_and_mole_of_atoms": 30.6, "zero_point_energy_mev_per_atom": 40.9}, "vibrations": {"method": "Our sums over the same harmonic r²SCAN+rVV10 modes and Allen–Feldman diffusivities of our DFT code, with the cells pooled. A participation ratio is 1 where all atoms share a mode's energy equally.", "known_error": "They weren't checked against measurements. In four cells of various glasses, VASP's wavenumbers agreed within about 5 cm⁻¹ (root mean square). So small a cell describes the lowest band poorly, and overstates a localised mode's participation ratio.", "columns": ["per cent of the modes", "their mean diffusivity in mm²/s", "per cent of the conductivity at 300 K", "their mean participation ratio at Γ", "per cent of the infrared intensity at Γ, by the Born charges of cell 5"], "by_wavenumber_per_cm": {"0 to 50": [5.6, 0.562, 21.9, 0.42, 0.4], "50 to 100": [17.9, 0.294, 36.4, 0.45, 3.1], "100 to 150": [17.8, 0.189, 23.0, 0.41, 6.9], "150 to 200": [9.6, 0.096, 6.1, 0.28, 7.6], "200 to 250": [5.1, 0.035, 1.1, 0.11, 4.8], "250 to 300": [9.3, 0.038, 2.2, 0.12, 15.1], "300 to 350": [13.8, 0.06, 4.7, 0.19, 24.6], "350 to 400": [12.4, 0.056, 3.7, 0.18, 28.5], "400 to 450": [5.8, 0.03, 0.9, 0.1, 7.4], "450 to 500": [1.8, 0.003, 0.0, 0.03, 1.3], "500 to 550": [0.8, 0.003, 0.0, 0.03, 0.3], "550 to 600": [0.2, 0.0, 0.0, 0.03, 0.0]}}, "run_times": ["r²SCAN+rVV10 relaxation, perturbation theory and Allen–Feldman sums in our DFT code, 5 runs (97 to 103 atoms): 605 to 1,873 s each on 16 vCPUs (AMD EPYC).", "r²SCAN+rVV10 relaxation, perturbation theory with a field and Allen–Feldman sums in our DFT code (97 atoms): 625 s on 16 vCPUs (AMD EPYC)."]}